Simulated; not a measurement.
{"formula": "Na5LiFe2(CO3)2(PO4)2", "space_group": "Pm", "property": "band gap", "method": {"name": "HSE06, without phonons or spin–orbit coupling", "program": "dft", "known_error": "In our tests on 44 magnetic insulators of 3d metals, HSE06 missed the measured gap, mostly an edge of absorption, by 0.7 eV on average, and was usually too wide."}, "notes": ["Whether the gap is direct is judged in the zone of the magnetic cell, which is twice as large as the crystal's primitive cell and folds its bands.", "Excitations within a partly filled d shell can absorb light far below this gap.", "The remaining notes are on the crystal's structure and ground state.", "r²SCAN+U can choose the wrong magnetic order, or give one to a crystal that really has none."], "values": {"band_gap_eV": 4.0, "gap_type": "direct", "least_direct_gap_eV": 4.0, "sizes_of_the_largest_moments_within_atomic_spheres_μB": {"Fe": 3.43}}, "structure": {"cell": {"a": 5.025, "b": 6.747, "c": 8.83, "beta": 91.16}, "sites": [["Na", "1a", 0, 0, 0], ["Na", "2c", 0.0197, 0.2522, 0.6585], ["Na", "2c", 0.5145, 0.2499, 0.1745], ["Li", "1b", 0.5324, 0.5, 0.8064], ["Fe", "1a", 0.5381, 0, 0.5606], ["Fe", "1b", 0.9928, 0.5, 0.2776], ["C", "1a", 0.4983, 0, 0.8546], ["C", "1b", 0.0432, 0.5, 0.9649], ["P", "1a", 0.059, 0, 0.3288], ["P", "1b", 0.4758, 0.5, 0.5092], ["O", "1a", 0.2878, 0, 0.7689], ["O", "1a", 0.3678, 0, 0.3516], ["O", "1a", 0.4812, 0, -0.001], ["O", "1a", 0.7264, 0, 0.7905], ["O", "1a", 0.9355, 0, 0.4859], ["O", "1b", 0.1429, 0.5, 0.8324], ["O", "1b", 0.1692, 0.5, 0.4858], ["O", "1b", 0.2039, 0.5, 0.082], ["O", "1b", 0.6026, 0.5, 0.3518], ["O", "1b", 0.7901, 0.5, 0.9841], ["O", "2c", 0.5575, 0.319, 0.6062], ["O", "2c", 0.9778, 0.1833, 0.2342]], "relaxed_in": "r²SCAN+U (U = 2.5 eV on Fe)", "starting_structure": "a calculated one from the Materials Project"}, "ground_state": {"method": "r²SCAN+U", "program": "dft", "energy_above_hull_meV_per_atom": 11, "band_gap_eV": 3.33, "magnetic_order": "antiferromagnetic"}, "run_times": {"this_property": ["HSE06 single point with band energies (52 atoms, 12 k-points, bands at 4 k-points, spin-polarised): 2.3 min on 32 vCPUs (Intel Xeon)."]}}